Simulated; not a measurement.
{"formula": "Li3Sr2NbN4", "space_group": "Pnnm", "property": "surface energy and band edges", "of": {"face": "(0 1 0)", "termination": "half a plane of N, with half a plane of Sr at 0.30 Å, half a plane of N at 0.55 Å and Li2Nb at 1.32 Å beneath it as cut"}, "method": {"name": "r²SCAN on a slab, with HSE06 for the band edges that are marked so", "program": "dft", "known_error": "In our tests on ten faces, ionisation energies were on average 0.4 eV off in HSE06 and 0.8 in r²SCAN, and up to 1.1 and 1.7 too low (MgO), and seven faces' affinities 0.3 and 0.4 eV off on average, and up to 0.9 and 1.2; the surface energy is untested."}, "notes": ["The band edges are the crystal's own, and leave out the face's states in the gap.", "The cut isn't flat, but goes round some atoms.", "The cut breaks 13.2 Li–N (2.11 to 2.50 Å) and 13.2 Sr–N (2.60 to 2.81 Å) bonds per nm², for the two new faces together.", "The slab is bare and stoichiometric. A learned potential (PET-OMat) chose its cut and starting positions, from which r²SCAN relaxed it, with its middle held. A reconstruction may have been missed.", "The remaining notes are on the crystal's structure and ground state.", "The gap in r²SCAN is typically 20 to 30% too narrow, by our tests."], "values": {"surface_energy_J_per_m2": 1.28, "ionisation_energy_eV": 4.28, "electron_affinity_eV": 1.74, "ionisation_energy_hse06_eV": 4.67, "electron_affinity_hse06_eV": 1.53, "gap_at_face_eV": 0.93, "filled_surface_states_above_valence_top_eV": 0.84, "empty_surface_states_below_conduction_bottom_eV": 0.76, "tensile_surface_stress_averaged_over_directions_N_per_m": -0.3, "outer_atoms_move_out_from_slab_middle_A": {"N": -0.38}}, "structure": {"cell": {"a": 8.688, "b": 8.96, "c": 6.982}, "sites": [["Li", "4g", 0.2036, 0.4208, 0], ["Li", "8h", 0.0198, 0.3658, 0.2397], ["Sr", "4e", 0, 0, 0.2602], ["Sr", "4g", 0.2403, 0.7518, 0], ["Nb", "4g", 0.2864, 0.1368, 0], ["N", "4g", 0.0743, 0.2211, 0], ["N", "4g", 0.4538, 0.2822, 0], ["N", "8h", 0.1975, 0.5189, 0.2649]], "relaxed_in": "r²SCAN", "starting_structure": "a calculated one from the Materials Project", "slab": {"atoms": 120, "thickness_A": 26.9, "surface_cell": {"a": 6.98, "b": 8.69, "gamma": 90.0}}}, "ground_state": {"method": "r²SCAN", "program": "dft", "energy_above_hull_meV_per_atom": 0, "magnetic_order": "none"}, "run_times": {"this_property": ["The learned potential PET-OMat, first guess at the structure, which DFT may not use (40 atoms): 9 s on 4 vCPUs (Intel Xeon).", "The learned potential PET-OMat, screening and relaxations of candidate slabs, 4 runs: from 2.4 min (at most 128 atoms, 1 face) to 14 min (at most 128 atoms, 12 faces) on 16 vCPUs (AMD EPYC), summing to 24 min.", "r²SCAN relaxation in a fixed cell, 8 runs (cell with vacuum): from 45 s (80 atoms, 4 k-points, 7 steps) to 3.4 min (120 atoms, 12 k-points, 8 steps) on 16 vCPUs (Intel Xeon), summing to 12 min.", "r²SCAN single point, 14 runs: from 21 s (80 atoms, 9 k-points, cell with vacuum) to 2.5 min (120 atoms, 20 k-points, cell with vacuum) on 16 vCPUs, summing to 14 min.", "r²SCAN single point, 2 runs (40 atoms): 51 s (36 k-points) and 53 s (30 k-points) on 4 vCPUs (Intel Xeon).", "r²SCAN single point with band energies, 4 runs (120 atoms, cell with vacuum): from 2.2 min (6 k-points, bands at 14 k-points) to 5.6 min (20 k-points, bands at 16 k-points) on 16 vCPUs (Intel Xeon), summing to 13 min.", "r²SCAN single point with band energies, 2 runs (40 atoms, bands at 1 k-point): 41 s (16 k-points) and 62 s (3×3×3 k-mesh) on 4 vCPUs (Intel Xeon).", "HSE06 single point with band energies (40 atoms, 16 k-points, bands at 2 k-points): 37 s on 32 vCPUs (AMD EPYC).", "HSE06 single point, 4 runs (80 atoms, cell with vacuum): from 2.5 min (4 k-points) to 3.8 min (6 k-points) on 16 vCPUs (Intel Xeon), summing to 12 min.", "Together these used 21 vCPU-hours.", "These runs were for 4 cuts of its faces together."]}}